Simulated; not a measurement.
{"formula": "CaMgP2O7", "space_group": "P-1", "property": "point defect", "of": {"defect": "interstitial Ca"}, "method": {"name": "r²SCAN supercell at one k-point, searched from several starting structures in PBEsol, corrected for its size, and set against HSE06's band edges", "program": "VASP 6.6.1, with our DFT code for the band edges and the permittivity, and pydefect 0.10.1 for the correction"}, "notes": ["Charges from +2 to 0 were calculated, in a supercell of 88 atoms whose images lie 9.5 Å apart. There, at one mean-value k-point, away from Γ, VASP relaxed six defect structures with PBEsol, and then, with r²SCAN, the best at each charge that the defect held. A relaxation stops, often at its first step in the second functional, once it is predicted to gain under 4 meV more in the first or 8 meV in the second, and that gain is counted. One that runs out of steps may have up to 50 meV left. The size correction (after Kumagai and Oba) uses a static permittivity of 6.8 to 10.7 by axis.", "Only its likeliest places were calculated, so a lower one may have been missed. Only the nearest neighbours are listed, so longer bonds may be left out.", "The remaining notes are on the crystal's structure and ground state.", "The gap in r²SCAN is typically 20 to 30% too narrow, by our tests."], "caution": "Some of these results are doubtful; see the notes after them.", "structure": {"cell": {"a": 6.437, "b": 6.531, "c": 6.622, "alpha": 66.14, "beta": 87.03, "gamma": 82.52}, "sites": [["Ca", "2i", 0.14, 0.2313, 0.3203], ["Mg", "2i", 0.3512, 0.4017, 0.7251], ["P", "2i", 0.142, 0.7307, 0.2493], ["P", "2i", 0.3709, 0.8615, 0.8276], ["O", "2i", 0.029, 0.3949, 0.7828], ["O", "2i", 0.066, 0.8838, 0.3631], ["O", "2i", 0.2195, 0.8947, 0.0169], ["O", "2i", 0.2716, 0.7066, 0.7534], ["O", "2i", 0.3283, 0.5542, 0.3646], ["O", "2i", 0.3743, 0.1023, 0.6575], ["O", "2i", 0.4158, 0.244, 0.063]], "relaxed_in": "r²SCAN", "starting_structure": "a guess, made by putting other elements into another crystal's structure, and relaxing or resizing it with learned potentials"}, "values": {"stable_charges": null, "transition_levels": null, "formation_energy_with_fermi_level_at_valence_band_top_eV": null, "formation_energy_with_fermi_level_in_mid_gap_eV": null}, "ground_state": {"method": "r²SCAN", "program": "our DFT code", "energy_above_hull_meV_per_atom": 0, "magnetic_order": "none"}, "notes_on_the_results": {"notes": ["The band edges are HSE06's, by our DFT code, 7.2 eV apart. Aligned by the mean electrostatic potential, HSE06's valence-band top lies 0.85 eV below r²SCAN's, and its conduction-band bottom 0.29 eV above r²SCAN's, whose gap is 6.08 eV with the supercell's settings. Unless it is said below, a deep level stays put while those edges move, so its depth changes by that edge's shift.", "The defect's levels aren't settled, since at a charge of 0 the whole cell rearranged. Started from the same rearrangement, the perfect supercell gains nothing that matters in PBEsol, so the rearrangement is the defect's own, and reaches too far for this cell.", "The study goes on without counting those runs of the defect, so none of the numbers below is settled. That leaves no calculated state at a charge of 0, though one there may be stable. It may lie far lower, so any formation energy below may be far too high, and any charge beyond those that were calculated is a guess. As the Fermi level rises through the gap, the defect's charge goes from +2 to +1, then 0. (+2/+1) lies 5.58 eV above the valence-band top and 1.64 eV below the conduction-band bottom. (+1/0) isn't settled: at a charge of 0, a state that holds its electron may be missing. It isn't known whether the defect can turn negative.", "At a charge of +2, it has 6 O at 2.14 to 2.50 Å, and one Ca atom has moved 1.5 Å away from it. At a charge of +1, with one unpaired electron and 76% of the atoms' spin on two Ca, it has 6 O at 2.21 to 2.69 Å, and one Ca atom has moved 1.2 Å away from it.", "Formation energy, not settled: 3.91 eV with the Fermi level in mid-gap (−3.31 eV at the valence-band top and 9.39 eV or less at the conduction-band bottom), under the conditions of growth that favour the defect most, with a chemical potential, counted from the element at 0 K, of −4.45 eV for Ca, in equilibrium with elemental P, solid Ca₂P₂O₇, solid Mg₂P₂O₇ from the Materials Project and solid Mg₃(PO₄)₂ from the Materials Project. Under the conditions that favour it least, it costs 2.89 eV more. Where the energy is below zero, the defect would form until it had moved the Fermi level.", "At a charge of +1 the defect can capture a hole from the valence-band top, which frees 5.58 eV. Its luminescence isn't settled, since its levels aren't, so these numbers are only for information. The atoms then move, by 5.0 amu^½ Å in mass-weighted distance, and give 1.09 eV to phonons, so the emission peaks at 4.49 eV. Of that relaxation, 0.39 eV is the correction for the cell's size, mostly for the ions' polarisation beyond it. The motion and its forces are only those within the cell. By the forces that set off that motion, the phonons' mean energy is 60 meV, and so the Huang–Rhys factor is 18. That makes the band 0.60 eV wide at half its height in the cold, and 0.67 eV at 300 K. The two states' parabolas cross 4.6 eV up, which is the classical barrier to capture without light. Any error in HSE06's gap passes into these energies.", "At a charge of 0 at least one starting structure didn't settle, or rearranged the whole cell, and is left out.", "These further numbers aren't settled. A state at a charge of 0 isn't counted, since the whole cell rearranged. If it is counted, then by r²SCAN's own states, at +2, +1 and 0, the metastable (+1/0) lies 2.31 eV below the conduction-band bottom, and (+2/0) lies 1.97 eV below the conduction-band bottom."], "on_the_method": {"known_error": "This sort of defect wasn't checked systematically, but donors' levels deeper than 0.1 eV were 0.4 eV from measured ones on average, and anion vacancies' 0.6 eV; formation energies were 0.5 eV off for Schottky and Frenkel pairs, nearly all in halides, and a like calculation of neutral oxygen vacancies was 0.8 eV off."}}, "run_times": {"this_property": ["Our DFT code, r²SCAN single point (22 atoms, 48 k-points): 14 s on 4 vCPUs (AMD EPYC).", "Our DFT code, HSE06 single point with band energies (22 atoms, 3×3×3 k-mesh, bands at 1 k-point): 82 s on 16 vCPUs (AMD EPYC).", "Our DFT code, r²SCAN single point with band energies (22 atoms, 80 k-points, bands at 4 k-points): 12 s on 16 vCPUs (AMD EPYC).", "Our DFT code, r²SCAN DFPT Γ-point phonons, permittivity and Born charges with their ground state (22 atoms, 48 k-points, further k-points of its own for the field's response): 58 s on 16 vCPUs (AMD EPYC).", "pydefect, finite-size charge corrections, 8 runs: 2 to 3 s each on 4 vCPUs, summing to 19 s.", "Its runs, timed or not, include those on the perfect crystal, and any on an element, but not those behind its hull of competing phases."]}}